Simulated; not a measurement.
{"formula": "RaCdF4", "space_group": "Cmc2_1", "property": "band gap", "method": {"name": "HSE06, without phonons or spin–orbit coupling, but for the values that name the coupling", "program": "dft"}, "notes": ["The change that spin–orbit coupling makes to the gap is from HSE06 made self-consistent with it.", "Coordinates of k are in the reciprocal axes of the conventional cell.", "The remaining notes are on the crystal's structure and ground state.", "Nearly all the compounds of Ra from which the hull is built are copies of like elements' compounds, so a missing competing phase is likelier than usual."], "values": {"band_gap_eV": 5.83, "gap_type": "indirect", "valence_top_at": "zone-boundary point k = (0.5, 0.5, 0)", "conduction_bottom_at": "Γ", "least_direct_gap_eV": 6.13, "least_direct_gap_at": "Γ", "band_gap_with_spin_orbit_eV": 5.82, "least_direct_gap_with_spin_orbit_eV": 6.12}, "structure": {"cell": {"a": 4.456, "b": 15.838, "c": 6.067}, "sites": [["Ra", "4a", 0, 0.1599, 0], ["Cd", "4a", 0, 0.4151, 0.0428], ["F", "4a", 0, 0.0848, 0.5571], ["F", "4a", 0, 0.2984, 0.2521], ["F", "4a", 0, 0.3241, 0.769], ["F", "4a", 0, 0.4584, 0.4021]], "relaxed_in": "r²SCAN", "starting_structure": "a guess, made by putting other elements into another crystal's structure, with its cell estimated from like compounds, by learned potentials and a fit to DFT's volumes"}, "ground_state": {"method": "r²SCAN", "program": "dft", "energy_above_hull_meV_per_atom": 17, "band_gap_eV": 4.52, "band_gap_with_spin_orbit_eV": 4.51, "magnetic_order": "none"}, "notes_on_the_results": {"on_the_method": {"known_error": "In our tests on ten ionic halides to which it gave 4 to 6 eV, HSE06 was 1.1 to 2.6 eV narrower than the measured band gap."}}, "run_times": {"this_property": ["HSE06 single point with band energies, 2 runs (12 atoms, 36 k-points, bands at 1 k-point): 22 to 25 s each on 16 vCPUs (Intel Xeon).", "HSE06+SOC single point with band energies (12 atoms, 36 k-points, bands at 1 k-point): 7.9 min on 32 vCPUs (Intel Xeon).", "Together these used 4.4 vCPU-hours."]}}